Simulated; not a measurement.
{"material": "amorphous Al₅₁Ti₄₉ oxide", "nominal_atomic_percent": {"Al": 18.58, "O": 63.57, "Ti": 17.85}, "how_its_cells_were_made": "The learned potential PET-MAD-S 1.6 cooled 6 melts of about 97 atoms (starting temperature 3000 to 3700 K) at 66 to 82 K/ps, with its pressure corrected to DFT's, to 45% of their starting temperature, and then to 300 K in a few ps. VASP, in r²SCAN+rVV10 without spin, then relaxed each glass's atoms and volume at 0 K. Springs kept the hot anions from pairing. So fast a quench leaves more disorder than a real glass has, and the composition may really crystallise or unmix.", "cell": "Number 3 of 6. One cell's values scatter about the glass's.", "atoms_in_the_cell": {"Al": 18, "O": 61, "Ti": 17}, "structure": {"method": "A learned potential's quench, last relaxed in r²SCAN+rVV10 by our DFT code.", "cubic_cell_side_angstrom": 10.157, "positions_angstrom": {"Al": [[1.69, 1.51, 9.05], [4.89, 2.3, 1.89], [10.05, 2.53, 7.13], [0.08, 9.95, 6.22], [0.2, 7.07, 5.12], [0.02, 9.88, 0.49], [1.73, 6.17, 7.58], [8.75, 5.3, 8.17], [8.59, 0.54, 2.49], [3.53, 4.19, 8.99], [6.52, 4.15, 9.83], [3.32, 9.82, 0.52], [4.81, 1.75, 8.62], [2.11, 4.34, 5.82], [3.63, 8.64, 8.24], [7.34, 10.11, 9.66], [9.55, 4.49, 3.4], [7.02, 3.78, 2.78]], "O": [[9.57, 1.6, 3.65], [8.33, 7.08, 8.49], [5.3, 7.92, 1.74], [4.6, 0.57, 1.53], [1.66, 0.34, 0.17], [9.11, 1.16, 6.55], [3.79, 5.76, 2.62], [8.89, 9.43, 5.01], [1.14, 8.12, 3.96], [3.56, 6.96, 5.09], [3.86, 0.17, 8.94], [1.39, 0.26, 5.09], [7.31, 8.16, 3.09], [5.64, 2.74, 3.46], [8.62, 6.75, 5.6], [5.97, 7.02, 4.95], [6.24, 3.22, 1.17], [8.28, 4.15, 9.52], [2.76, 4.75, 7.5], [6.53, 9.37, 5.92], [6.51, 8.57, 9.42], [3.37, 3.13, 1.85], [1.88, 0.79, 2.74], [1.36, 0.68, 7.5], [7.12, 0.6, 3.64], [5.67, 4.54, 5.41], [1.08, 3.84, 3.47], [4.28, 2.02, 6.88], [2.72, 8.71, 1.92], [3.48, 4.23, 4.77], [6.45, 1.25, 8.95], [6.7, 2.32, 5.94], [3.36, 1.71, 4.65], [7.21, 10.14, 1.31], [0.93, 3.88, 0.81], [4.95, 7.6, 7.5], [6.4, 5.47, 2.82], [2.12, 7.73, 8.11], [1.19, 5.83, 5.89], [6.25, 5.93, 10.15], [8.66, 6.76, 1.31], [8.67, 3.83, 2.0], [5.2, 3.62, 8.84], [3.53, 9.46, 6.52], [7.02, 5.28, 7.52], [9.69, 9.31, 2.13], [8.1, 4.05, 4.34], [0.52, 8.12, 0.18], [9.09, 3.99, 6.92], [9.06, 9.65, 9.22], [0.25, 5.94, 8.48], [1.59, 6.37, 1.69], [3.74, 8.16, 9.98], [0.24, 2.52, 8.86], [3.08, 2.52, 9.19], [9.85, 6.21, 3.52], [0.14, 8.29, 6.75], [1.28, 2.79, 5.98], [9.34, 1.38, 0.97], [3.25, 5.36, 0.11], [4.42, 9.3, 3.97]], "Ti": [[3.33, 6.94, 1.15], [7.35, 4.09, 6.06], [10.03, 7.9, 8.63], [7.57, 0.65, 5.44], [4.74, 8.25, 5.62], [9.53, 3.14, 0.4], [6.43, 7.05, 8.6], [2.25, 4.46, 1.95], [6.89, 6.8, 1.7], [4.81, 2.81, 5.16], [5.85, 9.48, 2.5], [2.43, 9.38, 3.58], [0.07, 7.45, 2.06], [7.62, 8.0, 4.91], [4.66, 5.74, 4.25], [2.83, 0.96, 6.31], [1.14, 1.88, 3.93]]}}, "density": {"method": "The volume that VASP's r²SCAN+rVV10 gave after the learned potential's quench.", "known_error": "It was 4% from the measured density (root mean square) in 45 oxide glasses and dense films.", "g_per_cm3": 3.61}, "thermal_conductivity": {"method": "Calculated by the harmonic theory of Allen and Feldman, in r²SCAN+rVV10 without spin, by our plane-wave PAW DFT code. That relaxed the cell's atoms again at its volume, to 0.003 eV/Å, and found its force constants by perturbation theory, at 500 eV and Γ. They were interpolated to 4×4×4 wavevectors, with the long-ranged forces of the Born charges. A mode's diffusivity sums its couplings to the others by the heat flux, and we gave that sum's delta function a Gaussian's standard deviation of 1.4 meV, which is four spacings of the lower half of the modes. The modes have Bose–Einstein statistics, and the structure is frozen at every temperature. Anharmonicity, the long free paths of sound waves, any electrons' heat and a film's interfaces are left out.", "known_error": "It usually reads low, and it failed its check on films. For about 55 bulk oxide glasses at room temperature, it gave a median 0.8 of the measured value, and 0.65 to 1.1 for eight in ten. About a quarter of those were measured as diffusivities, which we multiplied by our own heat capacities. For 19 oxide and nitride films the median was 0.8 too, but that range was 0.5 to 1.6, and it predicted the changes between one laboratory's films no better than assuming none. In–Zn and In–Ga–Zn oxides read 0.45 to 0.75, and no oxide of Hf or Zr could be checked. Other temperatures are nearly unchecked, and the cold values can be much lower still, as Si₃N₄'s was at 100 K.", "at_300_k_w_per_m_k": 1.41, "along_x_y_and_z_at_300_k_w_per_m_k": [1.48, 1.42, 1.32], "by_temperature_w_per_m_k": {"100 K": 0.571, "150 K": 0.883, "200 K": 1.12, "250 K": 1.29, "300 K": 1.41, "400 K": 1.56, "500 K": 1.65, "600 K": 1.7}}, "dielectric_response": {"method": "Perturbation theory in r²SCAN+rVV10 by our DFT code, on a shifted 2×2×2 mesh, with the ions' part from the harmonic modes at Γ. One soft mode can dominate that part in a cell.", "known_error": "These weren't themselves checked against measurements. In 356 oxide cells both constants were a median 2% above those of a method in VASP, whose static constant erred by about 25% against measured oxides. That one was 1.6 to 1.8 times too high for five of nine films with much La or Zr, and only 0.4 to 0.6 of the four highest measured constants, those of Nb₂O₅, SrTa₂O₆, LaLuO₃ and a bismuth borate.", "electronic_dielectric_constant": 4.23, "static_dielectric_constant": 16.9, "mean_born_charges_e": {"Al": 3.09, "O": -2.25, "Ti": 4.8}}, "run_times": ["r²SCAN+rVV10 relaxation, perturbation theory with a field and Allen–Feldman sums in our DFT code (96 atoms): 359 s on 16 vCPUs (AMD EPYC)."]}